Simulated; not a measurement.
{"property": "the formation energy and dipole of a step, from a vicinal face", "crystal": "TiN, in the rock salt structure", "terrace": "(100)", "step": "the step along [010]", "vicinal_face": "(601)", "PBEsol_sizes_ang": {"terraces' width": 12.63, "step's period": 4.21, "step's height": 2.11}, "series": ["The step along [010] on TiN(100), by the terraces' width", "The step along [010] between (100) terraces, on the (601) faces of rock salt crystals, by the crystal"], "method": "Plane-wave PAW DFT in VASP 6.6.1, in r²SCAN+rVV10, PBEsol, RPBE and LDA, with the datasets N and Ti_pv (made for PBE), a cutoff of 500 eV and 0.3 eV of first-order Methfessel–Paxton smearing, from which the energies are extrapolated to none. In rVV10, b is 11.95. PBEsol relaxed the atoms, keeping their symmetry, until no force passed 0.006 eV/Å, with rough real-space projectors and 16 k-points in the whole zone. Each method's energy is a single point on that structure, stretched to the method's own bulk lattice, on 80 k-points in PBEsol and as dense a mesh in the others. Each slab's energy includes a small correction for the truncation of its Ewald sum. The runs have no spin. There is no spin–orbit, zero-point or thermal term. No reconstruction was tried, though some real faces and edges have one.", "definitions": "A vicinal face is a regular staircase of terraces and steps, each one layer high. The step's energy is the face's energy less that of its terraces, for each period or length of step, so it includes the steps' interaction at this spacing. The terraces' part is read from a straight line through the energies of relaxed flat slabs of 4 to 12 layers, whose single points have 1444 k-points, at as many Ti atoms for the area projected on the terrace. That fit, and the mean that gives the terrace's work function, weight the thicker slabs more. No edge with partly filled rows or swapped atoms was tried. The dipole is the fall in the work function from the flat terrace's, times the face's area for each period of step and the vacuum's permittivity, and is positive with its positive end outward. Each slab was cut from the bulk crystal with a centre of inversion, so that its two faces are alike, and no atom is held. Lengths are in Å, and atoms are listed from the outermost in. Neighbours are those within 2.53 Å as cut. An atom's move and the mean change in its distances to them are from the slab as cut. Its d centre is the mean energy of its filled d states, relative to the Fermi level.", "known_errors": "This method missed our check against 13 measured step energies, some of which are free energies at high temperature. r²SCAN+rVV10's median error was 17% (PBEsol 11%, LDA 14%, RPBE 41%), within our mark of 20%, but only 61% of clearly different pairs came in the right order, where we asked for 80%. Its eight values on Cu, Ag, Pt and Pb were all within 20%, and two on TiN(100) within 31%. On Nb(110) it was five times the measured value, whose surface probably held oxygen. Its dipoles were 28% under the measured one on Cu(111), and 76% under on Pt(111). In PBEsol tests, steps' energies on Cu(111), Cu(100), Ru(0001), Mo(110) and Ir(111) stayed within ±1.5% in slabs 16 to 24 Å thick. Al's were up to 17% higher at 18 Å than at 24 Å with a denser k-mesh and wider smearing, and their dipoles were up to 3.5 times as large, or of the other sign. From 24 to 36 Å, four of Al's then stayed within ±3%, though their dipoles still moved by 10 to 28%. One on Ir(110) varied by ±9% from 18 to 30 Å, one on Pb(100) by ±10% from 18 to 24 Å, and one on Pb(111) by ±13% from 18 to 36 Å. On wide terraces of Cu and Ag, a k-mesh 1.7 times as dense each way moved them by 1 to 3%. Relaxing in each method moved those on Cu, Ru, Mo and TiN(100) by at most 0.5%. None of 13 steps found a lower structure when shaken in a cell twice as long.", "step_energy_meV_per_period": {"r²SCAN+rVV10": 1029, "PBEsol": 994, "RPBE": 781, "LDA": 1067}, "step_energy_meV_per_ang": {"r²SCAN+rVV10": 242.9, "PBEsol": 236.0, "RPBE": 182.5, "LDA": 255.3}, "agreement": "The methods agree on its sign, and their range is 30% of their mean.", "changes_in_PBEsol's_energy_per_period_in_numerical_checks": {"a slab about 13 Å thick in place of 18": "-76 meV (8%)", "a k-mesh about 1.25 times as coarse each way": "+5 meV (0%)", "the two flat slabs of the nearest thicknesses in place of the line through all": "+32 meV (3%)"}, "trial_with_spin": "In r²SCAN+rVV10, on the relaxation's k-mesh and begun with 1 μB on each transition-metal atom, the thinner slab kept no moment over 0.05 μB.", "vicinal_face's_surface_energy_J_per_m2": {"r²SCAN+rVV10": 2.082, "PBEsol": 1.787, "RPBE": 1.255, "LDA": 2.005}, "vicinal_face's_work_function_eV": {"r²SCAN+rVV10": 2.9, "PBEsol": 2.99, "RPBE": 2.78, "LDA": 3.28}, "step_dipole_debye_per_period": {"r²SCAN+rVV10": -0.002, "PBEsol": 0.008, "RPBE": 0.002, "LDA": 0.005}, "change_in_PBEsol's_dipole_on_the_thinner_slab": "+0.023 debye", "in_PBEsol": {"missing_neighbours_per_period_beyond_the_terraces'": 2.0, "fall_in_the_step's_energy_by_relaxation_meV_per_period": 512, "slab": {"face": "(601)", "atoms": {"Ti": 51, "N": 51}, "thickness_in_the_terrace's_layers": 8.5, "cell_ang": [[4.211, 0.0, 0.0], [2.105, 12.807, 0.0], [0.0, 0.0, 29.3]], "upper_face's_atoms_that_lack_neighbours": ["N at 4.21 0.50 23.36; 4 neighbours; moved by +0.00 -0.19 +0.06; bonds -0.5%", "Ti at 2.11 0.42 23.20; 4 neighbours; moved by +0.00 -0.28 -0.10; bonds -3.6%; d centre -3.26 eV", "N at 4.21 11.32 22.99; 5 neighbours; moved by +0.00 -0.10 +0.03; bonds -1.2%", "Ti at 2.11 11.34 22.80; 5 neighbours; moved by +0.00 -0.08 -0.16; bonds -2.1%; d centre -3.60 eV", "N at 2.11 9.27 22.64; 5 neighbours; moved by +0.00 -0.07 +0.03; bonds +0.3%", "Ti at 4.21 9.32 22.45; 5 neighbours; moved by +0.00 -0.02 -0.16; bonds -1.7%; d centre -3.59 eV", "N at 4.21 7.25 22.29; 5 neighbours; moved by +0.00 -0.02 +0.03; bonds +0.4%", "Ti at 2.11 7.28 22.12; 5 neighbours; moved by +0.00 +0.01 -0.14; bonds -1.8%; d centre -3.62 eV", "N at 2.11 5.22 21.97; 5 neighbours; moved by +0.00 +0.02 +0.05; bonds -0.1%", "Ti at 4.21 5.23 21.78; 5 neighbours; moved by +0.00 +0.03 -0.13; bonds -1.7%; d centre -3.58 eV", "N at 4.21 3.18 21.64; 5 neighbours; moved by +0.00 +0.06 +0.07; bonds -0.6%", "Ti at 2.11 3.23 21.48; 5 neighbours; moved by +0.00 +0.12 -0.09; bonds -0.9%; d centre -3.42 eV"]}}, "terrace's_surface_energy_J_per_m2": {"r²SCAN+rVV10": 1.805, "PBEsol": 1.512, "RPBE": 1.045, "LDA": 1.706}, "terrace's_work_function_eV": {"r²SCAN+rVV10": 2.9, "PBEsol": 2.99, "RPBE": 2.78, "LDA": 3.29}, "bulk_lattices_ang": {"r²SCAN+rVV10": {"a": 4.235}, "PBEsol": {"a": 4.211}, "RPBE": {"a": 4.28}, "LDA": {"a": 4.181}}, "doubts": ["Some of these results are doubtful; see the notes after them."], "notes_on_the_results": {"doubts": ["The thinner slab moves PBEsol's dipole of 0.008 debye by 0.023, so the dipoles are only rough."]}, "run_times": ["r²SCAN+rVV10 fit of a bulk lattice, in VASP (2 atoms): 189 s on 16 vCPUs (AMD EPYC).", "PBEsol fit of a bulk lattice, in VASP (2 atoms): 48 s on 16 vCPUs (AMD EPYC).", "RPBE fit of a bulk lattice, in VASP (2 atoms): 60 s on 16 vCPUs (AMD EPYC).", "LDA fit of a bulk lattice, in VASP (2 atoms): 68 s on 16 vCPUs (AMD EPYC).", "PBEsol relaxation of a slab, in VASP, 2 runs (74 to 102 atoms): 3,301 to 7,223 s each on 32 vCPUs (AMD EPYC).", "r²SCAN+rVV10 single point of a slab, in VASP, 2 runs (74 to 102 atoms): 2,053 to 10,916 s each on 32 vCPUs (AMD EPYC, Intel Xeon).", "PBEsol relaxation of a slab, in VASP, 9 runs (8 to 24 atoms): 217 to 1,966 s each on 16 vCPUs (AMD EPYC).", "r²SCAN+rVV10 single point of a slab, in VASP, 9 runs (8 to 24 atoms): 535 to 3,636 s each on 16 vCPUs (AMD EPYC).", "PBEsol single point of a slab, in VASP, 3 runs (74 to 102 atoms): 4,454 to 7,764 s each on 32 vCPUs (AMD EPYC).", "PBEsol single point of a slab, in VASP, 9 runs (8 to 24 atoms): 178 to 1,937 s each on 16 vCPUs (AMD EPYC).", "RPBE single point of a slab, in VASP (102 atoms): 7,818 s on 32 vCPUs (AMD EPYC).", "RPBE single point of a slab, in VASP, 9 runs (8 to 24 atoms): 150 to 1,679 s each on 16 vCPUs (AMD EPYC, Intel Xeon).", "LDA single point of a slab, in VASP (102 atoms): 5,582 s on 32 vCPUs (AMD EPYC).", "LDA single point of a slab, in VASP, 9 runs (8 to 24 atoms): 160 to 1,466 s each on 16 vCPUs (AMD EPYC, Intel Xeon)."]}